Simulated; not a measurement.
{"formula": "CsPdGaF6", "space_group": "P312", "property": "refractive index and optical absorption", "method": {"name": "r²SCAN by independent particles, moved to HSE06's gap, without excitons, local fields, phonons or spin–orbit coupling", "program": "dft", "known_error": "We have no test on magnets, and in our tests on 54 other crystals with direct gaps over 1.2 eV, it missed the refractive index measured below the gap by 3% on average."}, "notes": ["In a magnet one shift for all transitions is crude, and those within an ion's own shell, which colour many such crystals, are missing.", "The onsets share the error of HSE06's gap. In our one test on a magnet of a 4d or 5d metal HSE06's gap was about 2 eV wider than the measured one, and in 44 magnetic insulators of 3d metals it missed by 0.7 eV on average.", "The remaining notes are on the crystal's structure and ground state.", "r²SCAN can choose the wrong magnetic order, or give one to a crystal that really has none."], "caution": "Some of these results are doubtful; see the notes after them.", "values": {"refractive_index_at_long_wavelengths": 1.47, "electronic_permittivity": 2.15, "refractive_index_at_589_nm": 1.48, "refractive_index_at_589_nm_by_polarisation": {"across c": 1.49, "along c": 1.46}, "birefringence_at_long_wavelengths": 0.031, "birefringence_at_589_nm": 0.035, "abbe_number": 55, "onset_of_direct_absorption_at_1_per_μm_eV": 4.27, "onset_above_band_gap_eV": 0.05, "onset_of_direct_absorption_at_10_per_μm_eV": 6.52, "direct_absorption_at_589_nm_per_μm": 0, "efficiency_of_an_ideal_solar_cell_0.5_μm_thick_by_direct_absorption_percent": 0.0}, "structure": {"cell": {"a": 5.494, "c": 6.465}, "sites": [["Cs", "1a", 0, 0, 0], ["Pd", "1d", "1/3", "2/3", 0.5], ["Ga", "1f", "2/3", "1/3", 0.5], ["F", "6l", 0.3932, 0.0382, 0.6675]], "relaxed_in": "r²SCAN", "starting_structure": "a calculated one from the Alexandria database"}, "ground_state": {"method": "r²SCAN", "program": "dft", "energy_above_hull_meV_per_atom": 25, "magnetic_order": "antiferromagnetic"}, "notes_on_the_results": {"notes": ["Every transition is moved up by 1.79 eV, which makes the least direct gap 4.27 eV, as in HSE06. The band gap in HSE06 is 4.23 eV, and without phonons nothing is absorbed between the two.", "The transition across r²SCAN's least direct gap is forbidden or nearly so: its Kane energy 2|p|²/m is under 0.01 eV. No transition at that point up to 3.0 eV higher has a mean Kane energy of 1 eV.", "Some polarisation reaches 1 per μm at 4.27 eV, and at 4.55 eV all of them do, a spread of 0.28 eV. By axis, it is first reached at 4.27 eV across c and 4.52 eV along c. In between, the strongest absorption falls back to 0.22 per μm, at 4.48 eV.", "Up to 11 eV, the mean ε₂, smoothed by 0.1 eV, has peaks of 1.5 at 6.7 eV, 1.2 at 7.5 eV and 0.74 at 8.2 eV.", "The order of its spins splits polarisations that the given structure makes alike, so the spread of the onsets is unsure, and the birefringence may owe something to that order.", "The remaining notes are on the crystal's structure and ground state.", "Without a U, the gap in r²SCAN of a compound with moments on an open d shell can be several times too narrow."]}, "run_times": {"this_property": ["HSE06 single point with band energies (18 atoms, 30 k-points, bands at 6 k-points, spin-polarised): 2.2 min on 16 vCPUs (Intel Xeon).", "r²SCAN single point with independent-particle optics (18 atoms, 144 k-points, 159 bands, k·p interpolation between the k-points, spin-polarised): 2.0 min on 16 vCPUs (Intel Xeon).", "r²SCAN single point with independent-particle optics (18 atoms, 144 k-points, 1 k-point for the optics, 39 empty bands, spin-polarised): 78 s on 16 vCPUs (Intel Xeon).", "Together these used 89 vCPU-minutes."]}}